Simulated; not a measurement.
{"formula": "CsRb2U2O7", "space_group": "Cmcm", "property": "refractive index and optical absorption", "method": {"name": "r²SCAN+U by independent particles, moved to HSE06's gap, without excitons, local fields, phonons or spin–orbit coupling", "program": "dft", "known_error": "We have no test on magnets, and in our tests on 54 other crystals with direct gaps over 1.2 eV, it missed the refractive index measured below the gap by 3% on average."}, "notes": ["In a magnet one shift for all transitions is crude, and those within an ion's own shell, which colour many such crystals, are missing. With uranium, spin–orbit coupling could lower the edge by anything from almost nothing to about 1.2 eV, and no value from this spectrum is corrected for that. If p, d or f levels of uranium form a band edge, spin–orbit coupling mixes them, which can brighten a weak or forbidden transition, though not one that parity forbids, and can shrink the spread between polarisations. r²SCAN+U misplaces the f levels of uranium, so the transitions from or to them are unreliable.", "Spin–orbit coupling, which is left out, splits a partly filled f shell, and may change the gap and this spectrum markedly.", "The onsets share the error of HSE06's gap. We have no test on such magnets, and in our tests on four magnetic dioxides of actinides HSE06 missed the measured gap by 0.3 eV on average.", "Coordinates of k are in the reciprocal axes of the conventional cell.", "The remaining notes are on the crystal's structure and ground state.", "The ground state's moments on uranium are the spins alone, without the orbital moments that spin–orbit coupling brings. The real moments on uranium, and their order, may be quite different, or they may vanish.", "In our tests on UO₂, CeO₂ and CeF₃, the gap in r²SCAN+U was about 1 to 3 eV too narrow (against the measured gaps in Chen and Kaltsoyannis, J. Phys. Chem. C 126, 11426, 2022; Lukens et al., Chemical Science, 2023; and Itoh et al., Journal of Luminescence, 2009).", "With spin–orbit coupling a gap in r²SCAN+U is usually too narrow, so it needn't be nearer the real one than the gap without.", "r²SCAN+U can choose the wrong magnetic order, or give one to a crystal that really has none.", "With a U, an order of the f orbitals can distort a crystal far more than it really does."], "values": {"refractive_index_at_long_wavelengths": 1.96, "electronic_permittivity": 3.83, "refractive_index_at_589_nm": 2.01, "birefringence_at_long_wavelengths": 0.009, "birefringence_at_589_nm": 0.002, "abbe_number": 25, "onset_of_direct_absorption_at_1_per_μm_eV": 4.26, "onset_above_band_gap_eV": 1.3, "onset_of_direct_absorption_at_10_per_μm_eV": 4.51, "direct_absorption_at_589_nm_per_μm": 0, "efficiency_of_an_ideal_solar_cell_0.5_μm_thick_by_direct_absorption_percent": 0.3}, "structure": {"cell": {"a": 6.181, "b": 22.936, "c": 6.181}, "sites": [["Cs", "4c", 0, 0.2501, 0.25], ["Rb", "4c", 0, 0.0584, 0.25], ["Rb", "4c", 0, 0.442, 0.25], ["U", "4c", 0, 0.652, 0.25], ["U", "4c", 0, 0.8463, 0.25], ["O", "4c", 0, 0.5665, 0.25], ["O", "4c", 0, 0.7575, 0.25], ["O", "4c", 0, 0.9302, 0.25], ["O", "16h", 0.2481, 0.1525, 0.5014]], "relaxed_in": "r²SCAN+U (U = 1 eV on uranium)", "starting_structure": "a calculated one from the Alexandria database"}, "ground_state": {"method": "r²SCAN+U", "program": "dft", "energy_above_hull_meV_per_atom": 56, "magnetic_order": "ferromagnetic"}, "notes_on_the_results": {"notes": ["Every transition is moved up by 1.43 eV, which makes the least direct gap 2.97 eV, as in HSE06. That is also its band gap, to within 0.02 eV.", "The transition across r²SCAN+U's least direct gap, at the zone-boundary point k = (0, 1, 0), is forbidden or nearly so: its Kane energy 2|p|²/m is under 0.01 eV. The first transition at that point whose mean Kane energy is 1 eV or more lies 1.53 eV higher.", "Direct absorption that is under 1 per μm, but can still matter in a thick piece, begins at the least direct gap of 2.97 eV.", "Some polarisation reaches 1 per μm at 4.24 eV, and at 4.56 eV all of them do, a spread of 0.33 eV. By axis, it is first reached at 4.24 eV along a, 4.56 eV along b and 4.24 eV along c.", "Up to 10 eV, the mean ε₂, smoothed by 0.1 eV, has peaks of 2.7 at 4.7 eV, 2.8 at 5.5 eV, 4.0 at 7.0 eV and 4.0 at 8.1 eV.", "Sunlight (AM1.5G) offers 2.1 mA/cm² above the band gap of 2.95 eV, of which a film 500 nm thick on a mirror, with no reflection at its front, absorbs 0.1. With only the radiative loss of a perfect absorber with that gap, a film's efficiency would be 0.3%.", "The remaining notes are on the crystal's structure and ground state.", "The crystal's relaxation began in space group I4/mmm with 12 atoms in the primitive cell, and didn't keep that symmetry."]}, "run_times": {"this_property": ["HSE06 single point with band energies, 2 runs (24 atoms, 20 k-points, bands at 5 k-points, spin-polarised): 8.8 to 9.5 min each on 16 vCPUs (Intel Xeon).", "PBEsol+U single point, 2 runs (24 atoms, 9 k-points, spin-polarised): 36 to 40 s each on 4 vCPUs (Intel Xeon).", "PBEsol+U search for the lowest filling of the orbitals (24 atoms, 9 k-points, spin-polarised, light settings): 2.4 min on 4 vCPUs (Intel Xeon).", "r²SCAN+U single point with independent-particle optics, 2 runs (24 atoms, 120 k-points, spin-polarised): 1.8 min (1 k-point for the optics, 86 empty bands) and 64 min (135 empty bands, k·p interpolation between the k-points) on 16 vCPUs (Intel Xeon).", "Together these used 23 vCPU-hours."]}}